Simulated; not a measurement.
{"molecule": "MoCl(CO)2", "what": "The cross section and rate for the ionisation of dicarbonylchloromolybdenum by electrons, with its polarisability, in the gas", "formula": "C2ClMoO2", "ligands": {"CO": "carbonyl"}, "about": "Each species is calculated as one molecule in vacuum, in its lowest form found. Molecules are chosen to fill series, and some have never been made.", "series": ["The ions of MCl(CO)2, in the gas", "The ions of Mo(CO)2X, in the gas", "The ions of MoClL2 (L neutral), in the gas", "The ions of MoClₙ(CO)2, in the gas", "The ions of MoCl(CO)ₙ, in the gas"], "method": {"structure": "The lowest form found of the neutral, a quartet, from starts that the learned potential OrbMol-v2 proposed. It was relaxed in ωB97X-D3(BJ), in PySCF.", "cross_section": "The binary-encounter-Bethe (BEB) model of Kim and Rudd (Phys. Rev. A 50, 3954), a formula with no fitted constant, on the binding and kinetic energies of Hartree–Fock orbitals from PySCF 2.15.1. Those are in def2-TZVP. The level with the largest share (98%) of the orbital that ωB97X-D3(BJ)'s ion lacks is moved to ωB97M-V's vertical ionisation energy, as is any that lies above that, and the others keep Hartree–Fock's energies, which are often too deep. The rates depend strongly on those levels, so they're rougher than the peak. It's the total over all the ions that a collision gives, but leaves out excitation followed by autoionisation. Orbitals of like energies are listed together. Atoms beyond Ne have that basis uncontracted, and SBKJC core potentials, after Huo and Kim (Chem. Phys. Lett. 319, 576). Ionisation from those cores is left out.", "on_G₀W₀'s_levels": "The same sum, on ωB97X-D3(BJ)'s orbitals in that basis, with their binding energies from PySCF's G₀W₀ (density-fitted, by analytic continuation), and with no level moved. Each estimates a band of the photoelectron spectrum, without spin–orbit coupling, though beyond about 20 eV a real band often breaks up into satellites. Levels that DFT puts deeper than 40 eV only keep DFT's energies, and are marked so. A level's make-up is Löwdin's, in the free atoms' orbitals. Each spin has levels of its own, which only roughly stand for the ion's multiplets.", "dipole_and_polarisability": "ωB97M-V without its VV10 term, in PySCF, with all electrons in x2c-TZVPPall and diffuse functions. The polarisability is the electronic part alone, from the dipole in small static fields."}, "checks_against_measurements": ["On 1 measured peak cross section of a transition metal's compound, BEB on Hartree–Fock's levels is off by 0.30 Å² (2.0%), but that is too few to judge. BEB on G₀W₀'s levels is off by 9.7%.", "The rates, and the cross sections away from the peak, aren't checked.", "On 23 measured first photoelectron bands of transition metals' compounds (mostly closed shells), G₀W₀ is off by a mean of 0.25 eV (2.6%) and at most 0.7 eV, which passes the limit of 5% that was set beforehand. Their deeper levels aren't checked.", "On 16 measured polarisabilities (of hydrides, halides, three metallocenes and OsO4), ωB97M-V is off by a mean of 0.31 Å³ (3.6%), which passes the limit of 6% that was set beforehand, as do its trends. It had no case like this one, so this counts as unchecked."], "doubts": ["Some of these results are doubtful; see the notes after them."], "vertical_ionisation_energy_eV": {"ωB97M-V": 8.42, "PBE0-D3(BJ)": 8.5, "r²SCAN-D4": 8.49, "B2GP-PLYP-D3(BJ)": 8.53, "CCSD(T)": 8.44}, "Hartree–Fock_orbitals_[binding_eV,kinetic_eV,electrons]": [[8.1, 40.1, 1, "moved to the ionisation energy"], [9.9, 39.2, 1], [10.4, 41.0, 1], [11.2, 48.2, 1], [11.7, 52.2, 1], [12.0, 22.2, 3], [13.0, 31.8, 1], [13.1, 27.3, 1], [13.6, 32.0, 1], [17.3, 51.8, 4], [18.1, 52.0, 5], [18.3, 52.6, 1], [18.8, 48.6, 2], [22.4, 68.2, 4], [28.3, 15.4, 2], [41.4, 77.6, 4], [47.3, 51.5, 1], [49.1, 49.7, 2], [53.7, 49.3, 3], [80.4, 33.0, 1], [84.3, 32.4, 1], [310.0, 436.2, 4], [562.5, 794.4, 4]], "BEB_cross_section_Å²": {"10 eV": 0.143, "12 eV": 0.564, "15 eV": 1.97, "20 eV": 4.38, "30 eV": 8.31, "50 eV": 11.7, "70 eV": 12.6, "100 eV": 12.6, "200 eV": 10.3, "500 eV": 6.26, "1000 eV": 3.85}, "its_peak": {"eV": 82, "Å²": 12.7}, "BEB_rate_coefficient_for_Maxwellian_electrons_m³_per_s": {"kT = 2 eV": {"value": 3.5e-16, "with_the_methods'_highest_and_lowest_ionisation_energies": [3.4e-16, 3.5e-16]}, "kT = 3 eV": {"value": 2.6e-15, "with_the_methods'_highest_and_lowest_ionisation_energies": [2.6e-15, 2.6e-15]}, "kT = 5 eV": {"value": 1.7e-14, "with_the_methods'_highest_and_lowest_ionisation_energies": [1.6e-14, 1.7e-14]}, "kT = 10 eV": {"value": 8.5e-14, "with_the_methods'_highest_and_lowest_ionisation_energies": [8.4e-14, 8.5e-14]}}, "on_G₀W₀'s_levels": {"G₀W₀_levels_[binding_eV,kinetic_eV,electrons,make-up]": [[8.3, 44.5, 1, "50% Mo 4d, 20% O 2p"], [9.0, 40.9, 1, "49% Mo 4d"], [9.3, 46.8, 2, "67% Mo 4d"], [9.6, 51.7, 1, "88% Mo 4d"], [11.4, 22.9, 3, "92% Cl 3p"], [11.9, 27.7, 1, "71% Cl 3p, 26% Mo 4d"], [12.4, 30.1, 2, "76% Cl 3p"], [15.2, 53.8, 1, "32% O 2p, 23% C 2s"], [15.6, 54.8, 1, "43% O 2p, 20% C 2p"], [16.0, 52.6, 6, "54% O 2p, 29% C 2p"], [16.5, 51.9, 4, "57% O 2p, 31% C 2p"], [19.3, 68.3, 3, "49% O 2p, 21% C 2s"], [19.5, 63.9, 1, "41% O 2p, 26% C 2s"], [24.0, 15.5, 2, "91% Cl 3s"], [35.1, 78.7, 4, "57% O 2s"], [44.6, 50.5, 2, "99% Mo 4p", "DFT's"], [45.3, 49.5, 1, "96% Mo 4p", "DFT's"], [47.0, 49.8, 3, "98% Mo 4p", "DFT's"], [72.2, 33.2, 1, "96% Mo 4s", "DFT's"], [73.9, 33.0, 1, "96% Mo 4s", "DFT's"], [283.4, 435.4, 4, "99% C 1s", "DFT's"], [525.7, 793.7, 4, "100% O 1s", "DFT's"]], "BEB_cross_section_Å²": {"10 eV": 0.331, "12 eV": 1.11, "15 eV": 2.87, "20 eV": 5.97, "30 eV": 10.5, "50 eV": 14.1, "70 eV": 15.0, "100 eV": 14.8, "200 eV": 12.0, "500 eV": 7.16, "1000 eV": 4.38}, "its_peak": {"eV": 77, "Å²": 15.1}, "BEB_rate_coefficient_for_Maxwellian_electrons_m³_per_s": {"kT = 2 eV": 5.8e-16, "kT = 3 eV": 4e-15, "kT = 5 eV": 2.3e-14, "kT = 10 eV": 1.1e-13}, "agreement": "Its first level, at 8.27 eV, is 2% below ωB97M-V's vertical ionisation energy. Its peak is 18% above that on Hartree–Fock's levels, and its rate at kT = 3 eV is 51% above theirs."}, "in_ωB97M-V": {"dipole_moment_D": 1.8, "mean_polarisability_Å³": 13.5}, "atoms_in_ωB97X-D3(BJ)_Å": "Mo 0.000 0.000 0.000; Cl -0.760 0.663 -2.080; C -0.724 -0.532 1.784; O -1.160 -0.833 2.796; C 1.758 -0.316 0.887; O 2.776 -0.490 1.375", "notes_on_the_results": {"doubts": ["The methods disagree on the spin of MoCl(CO)2: the doublet is lower in B2GP-PLYP-D3(BJ), by up to 0.02 eV. The relaxed MoCl(CO)2 is taken as the quartet in every method."]}, "run_times": ["ωB97X-D3(BJ) relaxations of a neutral species, with its vibrations, and its single points in four functionals and with spin–orbit coupling, and its ions at that structure, its Hartree–Fock orbitals and its dipole in small fields, in PySCF (6 atoms): 1,516 s on 8 vCPUs (AMD EPYC).", "ωB97X-D3(BJ) single points of a neutral and its cation, with the neutral's Hartree–Fock orbitals and G0W0 levels, in PySCF (6 atoms): 142 s on 4 vCPUs (Intel Xeon)."]}